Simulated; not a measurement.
{"formula": "Ba2Mn3Sb2O2", "space_group": "I4/mmm", "property": "dilute substitutional solute", "of": {"solute": "Si"}, "method": {"name": "r²SCAN supercell, relaxed in a fixed cell and corrected for its strain", "program": "dft", "known_error": "In pure non-magnetic metals, plain r²SCAN missed 22 measured heats of solution by 0.13 eV on average and up to 0.5, 32 changes of volume by 0.6 Å³ and up to 3.8, with transition metals' the worst, and 18 bindings with a vacancy by 0.07 eV and up to 0.2, and all three heats at saturation were 0.3 to 0.7 eV too high; no compound was checked; no magnet was checked in this functional."}, "notes": ["An element's sites are numbered in the order in which the structure lists them.", "The values leave out spin–orbit coupling.", "The remaining notes are on the crystal's structure and ground state.", "r²SCAN can give a metal moments that are too large, or that the real one lacks, and can choose the wrong order.", "r²SCAN's large moments on Mn made several metals' volumes over 5% too large in our tests."], "caution": "Some of these results are doubtful; see the notes after them.", "values": {"replaces": "Sb", "heat_of_solution_from_its_element_eV": -0.16, "chemical_potential_of_the_replaced_atom_for_that_heat_from_its_element_eV": -0.84, "heat_of_solution_at_saturation_eV": 3.15, "change_of_volume_Å3_per_solute_atom": -14.0}, "structure": {"cell": {"a": 4.337, "c": 20.983}, "sites": [["Ba", "4e", 0, 0, 0.4176], ["Mn", "2a", 0, 0, 0], ["Mn", "4d", 0, 0.5, 0.25], ["Sb", "4e", 0, 0, 0.1706], ["O", "4c", 0, 0.5, 0]], "relaxed_in": "r²SCAN", "starting_structure": "a calculated one from the Materials Project"}, "ground_state": {"method": "r²SCAN", "program": "dft", "energy_above_hull_meV_per_atom": 9, "magnetic_order": "antiferromagnetic"}, "notes_on_the_results": {"notes": ["One atom of Si took the place of one of Sb or Mn or Ba or O in an antiferromagnetic supercell of 90 atoms that repeats every 9.7 Å, and the atoms were relaxed in the fixed cell. Each of six unlike sites was calculated.", "Its heat of solution on Sb is −0.16 eV, counted from Si (space group Fd-3m), so dissolving it gives off heat. That is for the growth of the host that favours the solute most, with a chemical potential, counted from the element at 0 K, of −0.84 eV for Sb, in equilibrium with elemental Mn, solid Ba₂Mn₂Sb₂O from the Materials Project, solid MnO from our own calculations and solid Ba₂Mn₂O₅ from our own calculations. The heat would be 0.56 eV on Mn1, 1.62 eV on Ba, 1.94 eV on Mn2, 2.87 eV on O and 2.96 eV on O, in the growth that favours each. So those differences needn't be site preferences. The Si prefers the site of Sb to that of Mn1 by 0.79 eV where the host is grown poorest in Sb or O, and the site of Sb to that of Mn1 by 0.57 eV where it is poorest in Mn or Ba. At saturation the heat on Sb is 3.15 eV, with chemical potentials, counted from the elements at 0 K, of −3.27 eV for Si and −0.80 eV for Sb, in equilibrium with elemental Mn, solid Ba₂Mn₂Sb₂O from the Materials Project, solid MnO from our own calculations, solid BaMn₂Sb₂ from the Materials Project and solid Ba₂SiO₄ from the Materials Project. That heat depends on how stable solid MnO really is, for which only a predicted structure was used. The higher the heat at saturation, the less dissolves.", "With the Si on Sb, relaxing moves the nearest atoms: 4 Mn by 0.17 Å inwards. The Si ends 0.05 Å off the site, and as nearest neighbours has 4 Mn at 2.53 Å. By the cell's stress and the host's bulk modulus, each atom of Si would shrink the crystal by 14.0 Å³, or 64% of a mean atom's volume. For the fixed cell's strain, 0.01 eV has been taken off its energy there. For a large misfit, larger cells changed the heats by up to 0.2 eV in our three tests, and may change them by more. The Si has next to no moment.", "On Mn1 the Si would change the volume by +0.2 Å³, has next to no moment, and has 4 O at 1.72 Å. On Ba it would change the volume by +5.5 Å³, ends 1.06 Å off the site, has next to no moment, and has 2 O at 1.70 Å. On Mn2 it would change the volume by −4.2 Å³, has next to no moment, and has 4 Mn at 2.55 to 3.38 Å and 4 Sb at 2.68 to 3.01 Å. On O it would change the volume by +34.0 Å³, has a moment of 0.26 μB, and has 2 Mn at 2.33 Å.", "No site between the atoms was calculated. Each cell was relaxed again after the Si had been pushed 0.3 Å off its place, so that no symmetry could hold it. That gained no more than 0.02 eV. A lower form may still have been missed. Zero-point motion and the entropy of vibrations are left out.", "Only the neutral solute was calculated. The host's bands only touch or overlap slightly, so the real crystal may have a gap, and a charged solute may then cost less.", "The remaining notes are on the crystal's structure and ground state.", "In its magnetic order, a distortion shifts atoms by up to 0.01 Å, which is averaged out in the structure that is given.", "The ground state's bands, in r²SCAN, touch or overlap only slightly, and that functional can close a real gap."]}, "run_times": {"this_property": ["Choice of a supercell: 2 s on 16 vCPUs (AMD EPYC).", "r²SCAN single point, 6 runs (spin-polarised): from 64 s (18 atoms, 450 k-points) to 14 min (90 atoms, 90 k-points) on 16 vCPUs (AMD EPYC), summing to 37 min.", "r²SCAN single point, 3 runs (90 atoms, 90 k-points, spin-polarised): 6.7 to 16 min each on 32 vCPUs, summing to 35 min.", "r²SCAN relaxation in a fixed cell, 18 runs (90 atoms, 9 k-points, spin-polarised): from 86 s (5 steps) to 11 min (8 steps) on 16 vCPUs, summing to 86 min.", "Together these used 51 vCPU-hours.", "Its runs, timed or not, include those on the perfect crystal, but not any shared ones behind its elements' energies and its competing phases."]}}